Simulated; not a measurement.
{"formula": "Zn2GeF6", "space_group": "P-31m", "property": "orbital make-up of the electronic states", "method": {"name": "r²SCAN, with Löwdin's projections of the states", "program": "our DFT code", "known_error": "In our tests on 61 crystals, our DFT code and VASP agreed within 0.05 eV on a centre and 1 point on a share nine times in ten, but another choice of orbitals often changes a share by 10 to 60% of itself, and typically moves a centre by 0.1 eV, or by 0.3 for an early metal's d and 0.7 for a metal's p."}, "notes": ["Our DFT code projects the states on free atoms' orbitals, made orthogonal by Löwdin's method, and our own script averages over energy, so counts and shares are approximate.", "A shell's centre is the mean energy of the middle 80% of its filled states, over all its element's atoms, and its marks are the means around their 10% and 90% points. Its count includes its share of the bonds, so a formally empty shell has one too.", "What a shell has below the lowest energy that is counted, as in the 2s bands of N, O and F, is left out, so its count can be short.", "In our tests against measurement (in arXiv:1505.05245 and arXiv:2007.11150), r²SCAN put the d states of Zn and Cd 1.6 to 3.2 eV too high.", "Energies are from the valence-band top, and states are counted down to −12 eV, or −17 for Zn 3d and Ge 4s. A shell may have gaps between its marks, so its centre is a mean and needn't be a level. Weight in a distant band can pull a mark far out, and the centre too.", "The shares of the highest filled and the lowest empty state are means over any states that are degenerate with them. Those within 0.3 eV can differ, since a flatter band nearby can outweigh that state.", "The remaining notes are on the crystal's structure and ground state.", "The gap of a halide in r²SCAN is typically 25 to 35% too narrow, by our tests."], "caution": "Some of these results are doubtful; see the notes after them.", "values": {"filled_shells": {"Zn 3d": {"electrons_per_atom": 10.0, "centre_eV": -4.35, "lower_mark_eV": -5.9, "upper_mark_eV": -2.3}, "Ge 4s": {"electrons_per_atom": 1.9, "centre_eV": -4.41, "lower_mark_eV": -7.9, "upper_mark_eV": -0.3}, "Ge 4p": {"electrons_per_atom": 0.7, "centre_eV": -4.87, "lower_mark_eV": -6.4, "upper_mark_eV": -2.5}, "F 2p": {"electrons_per_atom": 5.7, "centre_eV": -4.14, "lower_mark_eV": -6.2, "upper_mark_eV": -2.2}}, "shares_within_0.3_eV_of_the_valence_band_top_percent": {"F 2p": 53, "Ge 4s": 38, "Zn 3d": 7, "the rest": 2}, "shares_within_0.3_eV_of_the_conduction_band_bottom_percent": {"Ge 4p": 49, "F 2p": 10, "Ge 4s": 1, "the rest": 41}, "shares_of_the_highest_filled_state_percent": {"F 2p": 54, "Ge 4s": 38, "Zn 3d": 7, "the rest": 1}, "shares_of_the_lowest_empty_state_percent": {"Ge 4p": 49, "F 2p": 9, "the rest": 42}}, "structure": {"cell": {"a": 5.279, "c": 4.768}, "sites": [["Zn", "2c", "1/3", "2/3", 0], ["Ge", "1b", 0, 0, 0.5], ["F", "6k", 0.351, 0, 0.2282]], "relaxed_in": "r²SCAN", "starting_structure": "a calculated one from the Alexandria database"}, "ground_state": {"method": "r²SCAN", "program": "our DFT code", "energy_above_hull_meV_per_atom": 108, "magnetic_order": "none"}, "notes_on_the_results": {"notes": ["The rest of the states lies in shells that aren't named, such as most elements' outer s, or in no orbital, as between the atoms. At the conduction-band bottom it is so large that the named shells are a poor description. Most metals' empty p shells aren't projected on, so their neighbours' counts and shares take in part of that weight."]}, "run_times": {"this_property": ["Our DFT code, r²SCAN single point with density of states (9 atoms, 6×6×6 k-mesh, 12×12×12 k-mesh for the density of states): 8 s on 16 vCPUs (AMD EPYC)."]}}